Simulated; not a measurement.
{"formula": "Ba2Cu2AlF11", "space_group": "P3_2", "property": "orbital make-up of the electronic states", "method": {"name": "r²SCAN+U (U = 3 eV on Cu), with Löwdin's projections of the states", "program": "our DFT code", "known_error": "In our tests on eleven compounds of Cr to Ni, VASP's U, which acts on other orbitals than our DFT code's, gave the d states 1 to 9 points more of the valence edge, in one made the lowest empty state another band's, and moved the d states' centre up by up to 0.4 eV and the anion's p down by up to 0.6 in the five where those were compared, while another choice of orbitals often changes a share by 10 to 60% of itself."}, "notes": ["Our DFT code projects the states on free atoms' orbitals, made orthogonal by Löwdin's method, and our own script averages over energy, so counts and shares are approximate.", "A shell's centre is the mean energy of the middle 80% of its filled states, over all its element's atoms, and its marks are the means around their 10% and 90% points. Its count includes its share of the bonds, so a formally empty shell has one too.", "What a shell has below the lowest energy that is counted, as in the 2s bands of N, O and F, is left out, so its count can be short.", "Energies are from the valence-band top, and states are counted down to −12 eV, or −17 for Ba 5p. A shell may have gaps between its marks, so its centre is a mean and needn't be a level. Weight in a distant band can pull a mark far out, and the centre too.", "The U lowers the filled states of the shell that it acts on and raises the empty ones, so these figures depend on its size.", "The shares of the highest filled and the lowest empty state are means over any states that are degenerate with them. Those within 0.3 eV can differ, since a flatter band nearby can outweigh that state.", "The rest of the states lies in shells that aren't named, such as most elements' outer s, or in no orbital, as between the atoms. Most metals' empty p shells aren't projected on, so their neighbours' counts and shares take in part of that weight.", "The empty d shell of Ba is projected on for the shares, and not for the counts.", "The d shell of Ba is wide enough to take in part of the neighbours' states, so its weight in the filled states can be too high.", "These states are calculated without spin–orbit coupling, which would split Ba 5p.", "The remaining notes are on the crystal's structure and ground state.", "In our tests on five chlorides and bromides, the gap in r²SCAN with a U was up to 1.5 eV too narrow. We have tested no fluoride, whose gap may be several eV too narrow.", "r²SCAN+U can choose the wrong magnetic order, or give one to a crystal that really has none."], "caution": "The crystal's structure or ground state is in some doubt; see the notes after the results.", "values": {"filled_shells": {"Ba 5p": {"electrons_per_atom": 6.0, "centre_eV": -9.27, "lower_mark_eV": -9.4, "upper_mark_eV": -8.2}, "Cu 3d": {"electrons_per_atom": 9.1, "centre_eV": -2.41, "lower_mark_eV": -4.8, "upper_mark_eV": -0.5}, "Al 3p": {"electrons_per_atom": 0.5, "centre_eV": -3.79, "lower_mark_eV": -5.5, "upper_mark_eV": -2.3}, "F 2p": {"electrons_per_atom": 5.7, "centre_eV": -2.42, "lower_mark_eV": -4.5, "upper_mark_eV": -1.0}}, "shares_within_0.3_eV_of_the_valence_band_top_percent": {"Cu 3d": 51, "F 2p": 46, "the rest": 3}, "shares_within_0.3_eV_of_the_conduction_band_bottom_percent": {"Cu 3d": 77, "F 2p": 19, "Ba 5d": 1, "the rest": 3}, "shares_of_the_highest_filled_state_percent": {"Cu 3d": 53, "F 2p": 44, "the rest": 2}, "shares_of_the_lowest_empty_state_percent": {"Cu 3d": 78, "F 2p": 18, "Ba 5d": 1, "the rest": 4}}, "structure": {"cell": {"a": 7.302, "c": 14.069}, "sites": [["Ba", "3a", 0.0101, 0.1705, 0], ["Ba", "3a", 0.5241, 0.2049, 0.8016], ["Cu", "3a", 0.1031, 0.4614, 0.7472], ["Cu", "3a", 0.3289, 0.313, 0.5789], ["Al", "3a", 0.1631, 0.5047, 0.2645], ["F", "3a", 0.0016, 0.2472, 0.3175], ["F", "3a", 0.0422, 0.4003, 0.1533], ["F", "3a", 0.044, 0.1753, 0.5409], ["F", "3a", 0.0729, 0.7397, 0.044], ["F", "3a", 0.0769, 0.6222, 0.5843], ["F", "3a", 0.2234, 0.5475, 0.8933], ["F", "3a", 0.2591, 0.5949, 0.386], ["F", "3a", 0.3026, 0.1141, 0.1165], ["F", "3a", 0.4226, 0.3464, 0.4458], ["F", "3a", 0.4295, 0.3875, 0.9571], ["F", "3a", 0.5787, 0.19, 0.2867]], "relaxed_in": "r²SCAN+U (U = 3 eV on Cu)", "starting_structure": "a calculated one from the Materials Project"}, "ground_state": {"method": "r²SCAN+U", "program": "our DFT code", "energy_above_hull_meV_per_atom": 0, "magnetic_order": "ferrimagnetic"}, "notes_on_the_results": {"notes": ["The highest energy at which Ba 5p holds most of the states is −9.07 eV, and the next band begins 3.20 eV above that.", "The remaining notes are on the crystal's structure and ground state.", "Its opposed Cu moments are equal, as in an antiferromagnet, and it counts as ferrimagnetic only because no symmetry relates their sites.", "The electrons with a U may settle in several states, and this is the lowest that a search found in this cell."]}, "run_times": {"this_property": ["Our DFT code, r²SCAN+U single point with density of states, 2 runs (48 atoms, 48 k-points, 324-point k-mesh for the density of states, spin-polarised): 19 to 21 min each on 16 vCPUs (AMD EPYC).", "Of these, the runs added for the analysis of the shells (methods run: r²SCAN+U) used 5.1 vCPU-hours.", "Of these, the runs added for the analysis of the band edges (methods run: r²SCAN+U) used 5.5 vCPU-hours.", "A calculation may also rest on runs that weren't added for it."]}}